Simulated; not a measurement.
{"material": "amorphous SiO₂/largely crystalline HfO₂ with an oxide layer of 75% Sn and 25% Sr", "family": "dipole layers between amorphous silica and largely crystalline hafnia", "design": {"dopant": "Sr", "codopant": "Sn", "share": 75}, "added_cations_1e14_per_cm2": {"Sn": 5.44, "Sr": 1.81}, "method": "Learned potentials made this structure. NEP89 quenched the two films, and PET-MAD relaxed them, and then, with every mass set to 25 u, melted the middle of the stack at 5000 K, held it at 3200 K for 4.5 ps, cooled it to 1400 K in 9 ps and then to 100 K, and relaxed it. r²SCAN at 500 eV (PAW, Γ point, dipole correction) then relaxed it for up to 12 steps, towards 0.12 eV/Å. Atoms tagged 0 stayed where the potentials put them, and those tagged 2 moved as one body. The undoped stacks' and crystalline oxides' values were calculated beforehand in the DFT code, with the same PAW files. A threshold shift is the vacuum step of a blank, which is the same stack with a layer of HfO₂, less this stack's.", "check_against_measurements": "This method missed its check: for six elements, differences between mean shifts were 0.32 V off, where 0.25 was allowed and predicting no change gives 0.44. That supports a large change's direction, and not its size. The other quantities are unchecked. No measured shift was compared for Sn. Measured with Sr alone, in other stacks: the most negative of five caps of unknown dose (Kirsch et al., Applied Physics Letters, 2008), whose shifts were 0.25 to 0.6 V in size (Sivasubramani et al., VLSI Symposium 2007).", "limits": "There is no silicon channel, gate metal or fixed charge, and the layer was put at the interface by hand. The potentials have no explicit long-range electrostatics. PET-MAD's energies favour large dipoles more than r²SCAN's do, so it probably exaggerates differences between layers. The slab's free faces can set its gap. The melt's height is fixed by an assumed volume for each oxide, which the added thickness mostly repeats.", "note": "This is one small glass. Its step scatters from glass to glass by 0.6 to 1.2 V, depending on the layer, so only the mean of many is a prediction. A state's shares are as the DFT code divides it among the atoms, and another division would give other shares.", "zero_of_the_shifts": "The blank only adds HfO₂ to HfO₂, which should shift nothing, yet its vacuum step lies 0.26 ± 0.05 V from that of the stack with no layer, for an unknown cause. So the zero of these shifts is unsure by about that much, and those from the blank were mostly more negative than the measured ones.", "threshold_shift_of_all_cells_V": {"mean": -0.288, "standard_error": 0.073, "cells": 123, "mean_from_the_stack_with_no_layer": -0.022}, "r2SCAN": {"vacuum_step_hafnia_less_silica_eV": -1.778, "slab_gap_eV": 3.005, "highest_filled_state_shares": {"Si": 0.0, "O": 0.97, "Hf": 0.01, "Sn": 0.02, "Sr": 0.0}, "lowest_empty_state_shares": {"Si": 0.04, "O": 0.6, "Hf": 0.02, "Sn": 0.32, "Sr": 0.02}, "threshold_shift_V": -0.624, "largest_force_left_eV_per_angstrom": 0.09, "dopants": {"Sn": {"effective_coordination_number": 4.98, "oxygen_bond_angstrom": 2.036, "share_of_its_oxygens_on_Si": 0.42, "share_of_its_oxygens_on_Hf": 0.42}, "Sr": {"effective_coordination_number": 5.56, "oxygen_bond_angstrom": 2.549, "share_of_its_oxygens_on_Si": 0.18, "share_of_its_oxygens_on_Hf": 0.64}}, "Si_O_Si_bridges": 43, "oxygens_on_one_Si": 10, "O_O_bonds": 0}, "structure_from_the_learned_potentials": {"cell_angstrom": [10.5, 10.5, 29.0], "elements": "Si O O O O O Si Si Si O O Si O O O O Si O Si O O Si Si O O O Si O O Si O O Si Si O Si O Si O O Si Si Si O O O O O Si O O O O O O O O O Si O O O Si O Si O Si O O O Si O Hf Hf Hf O O O O O O O O O O O O Hf Hf Hf O O Hf Hf Hf O Hf Hf O Hf Hf O O O O O Hf O O O Hf Hf O Hf O O O Hf O Hf O O O O O O O O Hf O O O O O O Hf Hf Hf O Hf O O O O O O O Sn O Sn O Sr O O O O O O O Sn O Sn O Sr Sn Sn", "tags": "1110001011101001010110000001010001111000110010010101001010110110100101012222112221122111111211222121212111221111211122122111122222122121222111221111111111111111111111", "positions_angstrom": [[8.466, 4.0, 10.694], [9.149, 5.094, 9.717], [4.491, 10.184, 9.895], [1.648, 9.165, 5.534], [3.771, 7.743, 5.156], [7.476, 1.032, 5.797], [10.391, 1.592, 11.325], [8.667, 5.42, 8.21], [7.171, 5.671, 12.725], [1.972, 0.977, 13.866], [5.1, 2.702, 11.434], [5.131, 8.196, 5.943], [0.083, 7.819, 11.845], [7.151, 5.95, 8.09], [3.136, 3.356, 7.099], [7.156, 6.898, 11.634], [9.757, 3.975, 6.188], [7.012, 3.775, 10.037], [4.71, 3.02, 7.071], [0.566, 3.564, 14.827], [1.895, 4.197, 9.377], [0.182, 9.459, 6.15], [2.316, 7.725, 5.852], [6.136, 0.165, 7.819], [9.752, 8.157, 5.813], [8.655, 4.036, 7.376], [6.038, 0.501, 6.26], [2.763, 9.652, 11.884], [9.465, 2.635, 5.382], [1.791, 4.069, 11.012], [4.958, 1.707, 6.133], [1.26, 6.576, 5.433], [10.224, 6.617, 5.998], [3.92, 9.03, 10.895], [1.184, 2.596, 11.418], [5.906, 2.61, 10.03], [2.194, 7.172, 15.968], [5.891, 5.716, 7.101], [1.317, 1.88, 8.401], [0.708, 3.971, 6.905], [6.037, 10.346, 9.385], [4.556, 3.848, 12.463], [0.189, 0.71, 8.56], [9.818, 6.382, 7.569], [0.23, 6.312, 13.953], [0.458, 9.828, 7.726], [9.933, 0.17, 5.434], [6.635, 1.169, 10.087], [9.016, 1.282, 6.15], [9.204, 2.59, 10.865], [6.062, 6.858, 5.927], [0.025, 0.47, 10.133], [9.345, 1.273, 7.771], [4.539, 5.926, 7.993], [3.579, 7.779, 9.85], [2.402, 7.455, 7.462], [8.324, 4.636, 12.169], [9.585, 5.311, 5.26], [2.419, 9.984, 13.497], [3.226, 4.34, 11.68], [4.741, 8.423, 7.514], [5.189, 8.622, 11.888], [0.975, 6.613, 12.513], [5.104, 2.772, 8.616], [6.785, 8.453, 11.481], [5.697, 9.625, 5.437], [1.774, 3.389, 7.97], [0.859, 5.284, 11.581], [5.662, 4.224, 6.502], [5.682, 5.023, 12.634], [3.788, 7.325, 8.269], [6.888, 9.062, 9.964], [4.35, 4.572, 23.404], [7.85, 9.825, 23.422], [6.1, 1.908, 22.307], [7.85, 0.793, 22.03], [2.507, 7.719, 19.924], [3.988, 10.34, 18.662], [6.102, 8.53, 23.792], [4.351, 3.319, 21.819], [7.854, 8.574, 21.837], [6.337, 9.67, 19.176], [4.336, 7.375, 18.078], [6.098, 5.72, 23.837], [6.097, 0.474, 23.843], [9.224, 8.794, 14.909], [6.042, 2.045, 20.175], [2.592, 6.326, 17.964], [4.496, 8.556, 19.611], [4.475, 3.611, 19.774], [3.62, 5.034, 16.802], [4.35, 0.792, 22.022], [9.476, 5.9, 18.284], [1.002, 3.8, 19.755], [4.35, 9.827, 23.419], [0.85, 0.793, 22.023], [0.85, 4.574, 23.41], [7.9, 3.417, 19.648], [4.352, 8.572, 21.836], [4.123, 3.354, 15.937], [7.849, 4.572, 23.408], [6.176, 4.548, 19.442], [2.6, 0.476, 23.84], [2.932, 4.884, 19.572], [6.066, 7.407, 20.264], [9.55, 4.636, 19.944], [2.602, 7.162, 22.316], [9.597, 3.28, 23.783], [9.606, 2.067, 20.169], [0.84, 2.539, 18.261], [5.851, 0.922, 18.37], [0.654, 8.683, 19.633], [9.603, 8.533, 23.793], [7.816, 8.382, 19.676], [2.69, 2.037, 16.318], [9.455, 1.481, 16.375], [7.851, 6.048, 22.024], [9.599, 1.911, 22.311], [0.56, 7.762, 17.807], [9.602, 7.164, 22.318], [2.602, 5.721, 23.837], [9.279, 9.712, 19.124], [6.405, 0.805, 16.42], [9.63, 7.326, 20.169], [2.628, 2.294, 20.145], [2.601, 3.281, 23.775], [0.846, 3.32, 21.826], [9.601, 0.476, 23.844], [2.6, 1.91, 22.306], [7.85, 3.321, 21.822], [8.34, 4.263, 17.721], [9.6, 5.721, 23.838], [0.852, 6.045, 22.023], [7.928, 7.22, 18.103], [0.85, 8.571, 21.836], [9.933, 0.985, 18.383], [0.85, 9.827, 23.418], [6.101, 7.163, 22.316], [6.099, 3.278, 23.776], [2.496, 1.211, 18.251], [9.711, 6.052, 16.23], [4.357, 2.404, 18.118], [4.352, 6.046, 22.019], [2.6, 8.533, 23.79], [4.183, 3.388, 13.96], [5.333, 7.188, 15.096], [0.893, 5.251, 18.3], [0.867, 1.702, 15.42], [2.556, 6.891, 12.873], [3.538, 7.425, 14.502], [6.014, 3.568, 16.358], [6.598, 9.252, 14.877], [1.019, 0.314, 16.954], [1.197, 0.043, 19.385], [8.209, 3.301, 14.611], [1.141, 9.038, 14.012], [7.822, 1.779, 18.34], [7.726, 9.263, 12.558], [10.026, 0.678, 12.622], [0.256, 7.72, 15.675], [3.712, 9.422, 14.327], [7.712, 2.524, 16.33], [7.813, 6.042, 14.155], [6.149, 5.897, 17.078], [9.471, 4.805, 14.625], [9.762, 9.23, 12.989]]}, "structure_after_r2SCAN": {"cell_angstrom": [10.5, 10.5, 29.0], "elements": "Si O O O O O Si Si Si O O Si O O O O Si O Si O O Si Si O O O Si O O Si O O Si Si O Si O Si O O Si Si Si O O O O O Si O O O O O O O O O Si O O O Si O Si O Si O O O Si O Hf Hf Hf O O O O O O O O O O O O Hf Hf Hf O O Hf Hf Hf O Hf Hf O Hf Hf O O O O O Hf O O O Hf Hf O Hf O O O Hf O Hf O O O O O O O O Hf O O O O O O Hf Hf Hf O Hf O O O O O O O Sn O Sn O Sr O O O O O O O Sn O Sn O Sr Sn Sn", "tags": "1110001011101001010110000001010001111000110010010101001010110110100101012222112221122111111211222121212111221111211122122111122222122121222111221111111111111111111111", "positions_angstrom": [[8.441, 4.026, 10.689], [9.131, 5.1, 9.712], [4.466, 10.198, 9.847], [1.648, 9.165, 5.534], [3.771, 7.743, 5.156], [7.476, 1.032, 5.797], [10.371, 1.634, 11.309], [8.667, 5.42, 8.21], [7.045, 5.698, 12.641], [1.907, 0.964, 13.612], [4.995, 2.665, 11.352], [5.131, 8.196, 5.943], [-0.022, 7.879, 11.62], [7.151, 5.95, 8.09], [3.136, 3.356, 7.099], [7.068, 6.89, 11.523], [9.757, 3.975, 6.188], [6.978, 3.778, 10.078], [4.71, 3.02, 7.071], [0.358, 3.502, 14.439], [1.86, 4.245, 9.322], [0.182, 9.459, 6.15], [2.316, 7.725, 5.852], [6.136, 0.165, 7.819], [9.752, 8.157, 5.813], [8.655, 4.036, 7.376], [6.038, 0.501, 6.26], [2.706, 9.634, 11.76], [9.465, 2.635, 5.382], [1.731, 4.107, 10.937], [4.958, 1.707, 6.133], [1.26, 6.576, 5.433], [10.224, 6.617, 5.998], [3.896, 9.035, 10.832], [1.163, 2.629, 11.359], [5.894, 2.593, 10.017], [2.028, 7.051, 15.696], [5.891, 5.716, 7.101], [1.317, 1.88, 8.401], [0.708, 3.971, 6.905], [6.015, 10.352, 9.365], [4.46, 3.852, 12.319], [0.189, 0.71, 8.56], [9.818, 6.382, 7.569], [0.045, 6.343, 13.7], [0.458, 9.828, 7.726], [9.933, 0.17, 5.434], [6.629, 1.155, 10.097], [9.016, 1.282, 6.15], [9.176, 2.626, 10.872], [6.062, 6.858, 5.927], [-0.005, 0.49, 10.138], [9.345, 1.273, 7.771], [4.539, 5.926, 7.993], [3.577, 7.763, 9.835], [2.402, 7.455, 7.462], [8.31, 4.731, 12.142], [9.585, 5.311, 5.26], [2.336, 9.956, 13.351], [3.173, 4.43, 11.548], [4.741, 8.423, 7.514], [5.16, 8.649, 11.836], [0.842, 6.66, 12.298], [5.104, 2.772, 8.616], [6.732, 8.447, 11.376], [5.697, 9.625, 5.437], [1.774, 3.389, 7.97], [0.746, 5.294, 11.434], [5.662, 4.224, 6.502], [5.605, 4.994, 12.485], [3.788, 7.325, 8.269], [6.843, 9.032, 9.864], [4.141, 4.461, 23.018], [7.641, 9.713, 23.036], [5.891, 1.796, 21.921], [7.641, 0.681, 21.644], [2.314, 7.617, 19.565], [3.794, 10.236, 18.259], [5.893, 8.419, 23.406], [4.142, 3.208, 21.433], [7.645, 8.462, 21.451], [6.143, 9.566, 18.76], [4.15, 7.306, 17.712], [5.889, 5.608, 23.451], [5.888, 0.362, 23.457], [9.108, 8.777, 14.711], [5.836, 1.927, 19.788], [2.389, 6.255, 17.698], [4.309, 8.474, 19.232], [4.266, 3.508, 19.403], [3.461, 4.954, 16.562], [4.141, 0.68, 21.636], [9.288, 5.802, 17.97], [0.796, 3.682, 19.389], [4.14, 9.715, 23.033], [0.641, 0.682, 21.637], [0.641, 4.462, 23.024], [7.702, 3.31, 19.282], [4.143, 8.46, 21.45], [3.922, 3.274, 15.72], [7.64, 4.46, 23.022], [5.97, 4.438, 19.102], [2.391, 0.365, 23.454], [2.724, 4.782, 19.274], [5.869, 7.313, 19.877], [9.345, 4.523, 19.611], [2.393, 7.051, 21.93], [9.388, 3.169, 23.397], [9.389, 1.945, 19.794], [0.611, 2.436, 17.896], [5.649, 0.826, 17.991], [0.441, 8.61, 19.3], [9.394, 8.421, 23.407], [7.61, 8.285, 19.292], [2.424, 2.007, 16.011], [9.255, 1.4, 15.989], [7.642, 5.936, 21.638], [9.39, 1.799, 21.925], [0.42, 7.671, 17.509], [9.392, 7.052, 21.932], [2.393, 5.609, 23.451], [9.086, 9.603, 18.752], [6.226, 0.715, 16.055], [9.418, 7.218, 19.792], [2.427, 2.176, 19.761], [2.392, 3.169, 23.389], [0.636, 3.209, 21.44], [9.392, 0.364, 23.458], [2.391, 1.798, 21.92], [7.64, 3.209, 21.436], [8.149, 4.18, 17.382], [9.391, 5.609, 23.452], [0.643, 5.934, 21.637], [7.755, 7.15, 17.711], [0.641, 8.459, 21.45], [9.724, 0.875, 17.994], [0.641, 9.716, 23.032], [5.892, 7.051, 21.93], [5.89, 3.167, 23.39], [2.283, 1.088, 17.877], [9.607, 5.963, 15.954], [4.143, 2.289, 17.751], [4.142, 5.934, 21.633], [2.391, 8.421, 23.404], [4.02, 3.362, 13.769], [5.21, 7.095, 14.786], [0.702, 5.149, 17.976], [0.65, 1.646, 15.059], [2.419, 6.925, 12.656], [3.406, 7.369, 14.299], [5.829, 3.457, 16.087], [6.522, 9.147, 14.694], [0.801, 0.206, 16.576], [0.984, -0.047, 19.013], [8.004, 3.288, 14.303], [1.024, 9.043, 13.833], [7.631, 1.683, 17.963], [7.684, 9.277, 12.408], [9.949, 0.739, 12.612], [0.11, 7.658, 15.423], [3.57, 9.369, 14.236], [7.519, 2.441, 15.977], [7.618, 6.062, 14.093], [5.989, 5.795, 16.737], [9.3, 4.772, 14.337], [9.685, 9.257, 12.823]]}, "run_times": ["melt and quench of 2 cells with the learned potential PET-MAD, 64 runs (166 atoms): 2,169 to 5,450 s each on 4 vCPUs (AMD EPYC, Intel Xeon).", "r²SCAN relaxation, 127 runs (166 atoms): 110 to 1,096 s each on 16 vCPUs (AMD EPYC, Intel Xeon).", "HSE06 single point, 4 runs (166 atoms): 696 to 1,161 s each on 16 vCPUs (Intel Xeon)."]}